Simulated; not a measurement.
{"formula": "V2Te3", "space_group": "P2_1/m", "property": "electric field gradients and quadrupole couplings", "method": {"name": "r²SCAN", "program": "dft", "known_error": "In our tests on 74 crystals, none a known magnet or with a U, 83 quadrupole couplings lay typically 10% from the measured ones, but small ones can be far off, and in four salts with nearly degenerate d orbitals Fe's Mössbauer splittings were mostly 1.6 to 3 times too large."}, "notes": ["The gradients are for atoms at rest. Vzz is the tensor's principal value of largest size. A coupling is the size of eQVzz/h, for the isotope's tabulated quadrupole moment Q (Stone, IAEA, INDC(NDS)-0833, 2021). A site's number counts its element's sites in the structure's order.", "Spin–orbit coupling is left out, which can move the gradients at and beside Te. In our tests it moved some heavy elements' by next to nothing, and Bi's in Bi₂Se₃ by over half.", "The gradients are those of the magnetic state, whose order, uneven filling of the orbitals or slight distortion can give a site a gradient or an asymmetry that the structure's symmetry forbids. Where it makes a site's atoms differ, the largest is given. An NQR line leaves out the hyperfine field of that order, which would split it.", "The remaining notes are on the crystal's structure and ground state.", "r²SCAN can give a metal moments that are too large, or that the real one lacks, and can choose the wrong order.", "r²SCAN's large moments on V made several metals' volumes over 5% too large in our tests."], "caution": "Some of these results are doubtful; see the notes after them.", "values": {"sites": {"V1": {"Vzz_1e21_V_per_m2": 2.31, "asymmetry": 0.89, "Vzz_axis": "at 33° to its shortest bond (to Te)", "isotope": "51V", "quadrupole_coupling_size_MHz": 2.91, "highest_NQR_line_MHz": 0.57}, "V2": {"Vzz_1e21_V_per_m2": 2.47, "asymmetry": 0.46, "Vzz_axis": "towards a neighbouring Te", "isotope": "51V", "quadrupole_coupling_size_MHz": 3.11, "highest_NQR_line_MHz": 0.652}, "Te1": {"Vzz_1e21_V_per_m2": 11.8, "asymmetry": 0.68}, "Te2": {"Vzz_1e21_V_per_m2": -16.9, "asymmetry": 0.46}, "Te3": {"Vzz_1e21_V_per_m2": -7.65, "asymmetry": 0.21}}}, "structure": {"cell": {"a": 6.883, "b": 3.961, "c": 9.502, "beta": 104.17}, "sites": [["V", "2e", 0.1137, 0.25, 0.1456], ["V", "2e", 0.2923, 0.25, 0.5012], ["Te", "2e", 0.5238, 0.25, 0.3151], ["Te", "2e", 0.7402, 0.25, 0.9975], ["Te", "2e", 0.9678, 0.25, 0.6551]], "relaxed_in": "r²SCAN", "starting_structure": "a calculated one from the Alexandria database"}, "ground_state": {"method": "r²SCAN", "program": "dft", "energy_above_hull_meV_per_atom": 28, "magnetic_order": "ferrimagnetic", "kind_of_order_is_decided_in_this_method": false}, "notes_on_the_results": {"notes": ["By Löwdin's projections, V1's d orbitals hold 3.84 electrons, and dxy + dx²−y² − (dxz + dyz)/2 − dz² is +0.16, with z along the axis of Vzz; V2's d orbitals hold 3.84 electrons, and dxy + dx²−y² − (dxz + dyz)/2 − dz² is +0.17, with z along the axis of Vzz. These counts move charge from anions to cations, so they compare only between sites with like neighbours, and to about 0.03 electron. A positive imbalance makes Vzz more positive, but uneven p orbitals, which aren't counted, often outweigh it.", "At Te1, Te2 and Te3, a coarser mesh of k-points may change the gradient by up to a quarter, or by 0.04 × 10²¹ V/m² where it is small.", "Where the asymmetry is near 1, Vzz's sign and axis say little.", "The remaining notes are on the crystal's structure and ground state.", "Another structure of this formula, one built by analogy in space group P-1, lies 24 meV per atom below the crystal.", "Its opposed V moments are equal, as in an antiferromagnet, and it counts as ferrimagnetic only because no symmetry relates their sites."]}, "run_times": {"this_property": ["r²SCAN single point with electric field gradients, 2 runs (10 atoms, spin-polarised): 75 s (770 k-points) and 2.8 min (1,560 k-points) on 16 vCPUs (AMD EPYC).", "r²SCAN single point (10 atoms, 360 k-points, spin-polarised): 48 s on 16 vCPUs (AMD EPYC).", "Together these used 77 vCPU-minutes."]}}